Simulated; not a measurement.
{"material": "amorphous SiO₂/largely crystalline HfO₂ with an oxide layer of 75% Y and 25% Ti", "family": "dipole layers between amorphous silica and largely crystalline hafnia", "design": {"dopant": "Ti", "codopant": "Y", "share": 75}, "added_cations_1e14_per_cm2": {"Ti": 1.81, "Y": 5.44}, "method": "Learned potentials made this structure. NEP89 quenched the two films, and PET-MAD relaxed them, and then, with every mass set to 25 u, melted the middle of the stack at 5000 K, held it at 3200 K for 4.5 ps, cooled it to 1400 K in 9 ps and then to 100 K, and relaxed it. r²SCAN at 500 eV (PAW, Γ point, dipole correction) then relaxed it for up to 12 steps, towards 0.12 eV/Å. Atoms tagged 0 stayed where the potentials put them, and those tagged 2 moved as one body. The undoped stacks' and crystalline oxides' values were calculated beforehand in the DFT code, with the same PAW files. A threshold shift is the vacuum step of a blank, which is the same stack with a layer of HfO₂, less this stack's.", "check_against_measurements": "This method missed its check: for six elements, differences between mean shifts were 0.32 V off, where 0.25 was allowed and predicting no change gives 0.44. That supports a large change's direction, and not its size. The other quantities are unchecked. Measured with Ti alone, in other stacks: about +0.25 V for 1 nm of its oxide (Maeng et al., Applied Physics Letters 96, 082905, 2010). Measured with Y alone, in other stacks: −0.14 V for 0.1 nm of its oxide, and −0.22 V for 0.7 nm (Zheng et al., IEEE Transactions on Electron Devices, 2022).", "limits": "There is no silicon channel, gate metal or fixed charge, and the layer was put at the interface by hand. The potentials have no explicit long-range electrostatics. PET-MAD's energies favour large dipoles more than r²SCAN's do, so it probably exaggerates differences between layers. The slab's free faces can set its gap. The melt's height is fixed by an assumed volume for each oxide, which the added thickness mostly repeats.", "note": "This is one small glass. Its step scatters from glass to glass by 0.6 to 1.2 V, depending on the layer, so only the mean of many is a prediction. A state's shares are as the DFT code divides it among the atoms, and another division would give other shares.", "zero_of_the_shifts": "The blank only adds HfO₂ to HfO₂, which should shift nothing, yet its vacuum step lies 0.26 ± 0.05 V from that of the stack with no layer, for an unknown cause. So the zero of these shifts is unsure by about that much, and those from the blank were mostly more negative than the measured ones. This layer's mean shift is negative from the blank and positive from the stack with no layer, so the calculation doesn't show which way it moves a threshold.", "threshold_shift_of_all_cells_V": {"mean": -0.217, "standard_error": 0.07, "cells": 128, "mean_from_the_stack_with_no_layer": 0.047}, "r2SCAN": {"vacuum_step_hafnia_less_silica_eV": -1.184, "slab_gap_eV": 3.553, "highest_filled_state_shares": {"Si": 0.0, "O": 0.96, "Hf": 0.04, "Y": 0.0, "Ti": 0.0}, "lowest_empty_state_shares": {"Si": 0.0, "O": 0.18, "Hf": 0.03, "Y": 0.01, "Ti": 0.77}, "threshold_shift_V": -0.838, "largest_force_left_eV_per_angstrom": 0.07, "dopants": {"Ti": {"effective_coordination_number": 4.01, "oxygen_bond_angstrom": 1.832, "share_of_its_oxygens_on_Si": 0.12, "share_of_its_oxygens_on_Hf": 0.62}, "Y": {"effective_coordination_number": 4.94, "oxygen_bond_angstrom": 2.251, "share_of_its_oxygens_on_Si": 0.33, "share_of_its_oxygens_on_Hf": 0.62}}, "Si_O_Si_bridges": 44, "oxygens_on_one_Si": 8, "O_O_bonds": 0}, "structure_from_the_learned_potentials": {"cell_angstrom": [10.5, 10.5, 29.0], "elements": "Si O Si O Si O Si Si O O O Si O Si O O O Si O O O O Si O Si O O O O Si O O O O O O Si Si Si Si Si O O O O O Si O O O O O O O O O Si O O O Si Si O O O Si O Si O O Si Si O O Hf Hf O O Hf O Hf O O O O Hf Hf O Hf O Hf O O Hf O O O O O Hf O Hf O O O O Hf O O O O Hf O O Hf O O Hf Hf O O Hf O Hf Hf O Hf O O O Hf O O O Hf O O O O O O Hf Hf O O O Y Y Y O O Ti O O O Y O Y O O O Ti O Y O", "tags": "010100001111110111111101100110010010111010000111100000100001010011010010121221122121122112221112211121211111221211112211122212121221221222121222111111111111111111111", "positions_angstrom": [[3.743, 9.258, 7.203], [5.41, 3.231, 10.97], [0.996, 9.025, 6.361], [3.475, 1.575, 10.541], [5.669, 6.847, 7.369], [3.729, 0.395, 7.416], [1.188, 6.043, 6.042], [9.689, 3.949, 5.81], [9.018, 0.059, 10.387], [1.56, 7.875, 12.944], [9.524, 3.959, 12.788], [8.747, 1.251, 9.309], [1.212, 7.691, 10.08], [1.613, 4.415, 10.701], [6.398, 7.084, 8.794], [6.882, 6.928, 13.745], [5.061, 2.416, 13.545], [6.415, 6.058, 12.429], [0.347, 4.474, 9.733], [7.402, 9.328, 12.198], [6.41, 4.544, 12.971], [1.475, 3.151, 11.672], [3.985, 4.706, 6.163], [9.834, 8.183, 11.884], [1.086, 2.001, 12.75], [5.349, 4.508, 5.237], [6.988, 3.467, 7.071], [8.897, 2.574, 10.313], [4.036, 9.705, 11.685], [10.188, 5.199, 8.476], [9.614, 4.097, 7.438], [2.114, 0.778, 12.644], [8.946, 6.193, 8.76], [3.477, 3.138, 6.402], [1.437, 5.804, 11.597], [4.702, 2.614, 8.483], [6.05, 3.061, 12.451], [0.029, 4.148, 14.125], [4.162, 2.904, 9.986], [4.295, 1.884, 7.099], [8.977, 2.6, 11.959], [2.595, 9.152, 6.053], [4.532, 5.652, 7.413], [8.241, 4.316, 5.105], [0.747, 9.041, 7.972], [3.084, 4.176, 10.031], [0.802, 7.441, 11.6], [8.254, 8.329, 9.852], [9.325, 3.427, 18.064], [8.18, 1.117, 6.067], [0.695, 7.567, 5.694], [9.844, 1.242, 8.076], [0.072, 10.287, 5.873], [0.232, 5.026, 5.224], [1.803, 10.179, 10.243], [2.716, 5.594, 5.638], [6.854, 4.629, 5.92], [5.634, 1.477, 6.286], [7.288, 1.22, 8.478], [7.469, 2.26, 12.454], [9.772, 1.103, 6.425], [8.59, 9.175, 11.165], [5.046, 8.304, 6.866], [3.22, 8.6, 8.596], [7.37, 6.151, 11.084], [7.736, 6.847, 9.641], [6.85, 6.189, 6.429], [1.757, 8.935, 9.221], [0.929, 5.877, 7.653], [10.278, 2.436, 5.626], [2.929, 0.253, 11.294], [7.044, 1.832, 6.981], [6.981, 10.21, 17.944], [3.095, 3.113, 21.882], [2.999, 3.034, 19.733], [1.846, 6.605, 23.469], [5.949, 4.859, 23.892], [9.475, 1.381, 16.485], [2.92, 10.116, 19.709], [0.699, 4.856, 23.895], [1.846, 3.107, 23.469], [4.325, 1.3, 20.126], [8.344, 3.106, 21.883], [9.51, 9.858, 18.093], [6.927, 4.81, 19.789], [9.758, 8.355, 22.364], [7.096, 3.107, 23.469], [1.765, 6.447, 18.314], [8.189, 3.123, 19.786], [0.702, 8.356, 23.889], [4.508, 8.359, 22.364], [5.623, 10.109, 22.079], [1.575, 3.44, 18.38], [5.786, 4.824, 18.188], [7.156, 1.363, 15.6], [0.701, 1.357, 23.892], [8.343, 6.61, 21.882], [9.524, 1.394, 20.111], [9.674, 4.003, 15.494], [7.169, 6.723, 15.812], [3.142, 4.86, 23.841], [5.742, 8.276, 18.449], [0.372, 6.604, 22.079], [3.838, 4.874, 20.27], [4.36, 8.331, 20.188], [7.104, 8.386, 19.907], [8.247, 10.099, 19.765], [4.401, 9.905, 18.205], [0.374, 3.107, 22.078], [3.092, 10.106, 21.881], [9.732, 6.761, 18.265], [9.759, 4.855, 22.366], [8.692, 9.196, 15.359], [4.522, 3.22, 18.417], [8.392, 6.62, 19.729], [9.442, 4.853, 20.273], [8.393, 1.361, 23.84], [1.845, 10.106, 23.466], [0.583, 8.321, 18.302], [9.588, 8.391, 20.239], [6.703, 4.759, 16.268], [9.759, 1.358, 22.365], [5.95, 1.357, 23.894], [7.094, 6.608, 23.468], [5.532, 1.312, 18.467], [3.143, 8.357, 23.839], [3.11, 6.711, 19.751], [3.143, 1.359, 23.834], [4.572, 6.521, 18.299], [8.39, 4.858, 23.837], [4.508, 4.858, 22.365], [7.009, 1.31, 19.952], [8.394, 8.358, 23.841], [8.343, 10.109, 21.883], [8.181, 3.005, 16.392], [5.622, 3.108, 22.08], [3.093, 6.608, 21.882], [5.951, 8.36, 23.892], [1.731, 10.143, 18.021], [0.37, 10.106, 22.079], [6.925, 2.85, 18.002], [4.511, 1.357, 22.363], [7.097, 10.108, 23.47], [5.622, 6.609, 22.078], [9.07, 6.543, 15.693], [1.856, 1.336, 19.978], [0.4, 1.466, 18.335], [10.379, 7.844, 14.677], [3.557, 9.079, 16.074], [4.902, 6.597, 12.166], [7.115, 6.659, 17.998], [8.378, 10.402, 16.555], [0.898, 5.51, 14.299], [5.772, 8.182, 16.396], [3.83, 7.656, 14.548], [0.288, 5.043, 17.476], [1.824, 8.4, 19.919], [2.978, 6.234, 13.378], [10.068, 1.491, 12.457], [4.571, 1.468, 16.545], [1.212, 8.244, 16.285], [5.38, 1.304, 15.017], [1.062, 2.848, 14.14], [5.414, 8.77, 13.005], [4.785, 10.188, 14.569]]}, "structure_after_r2SCAN": {"cell_angstrom": [10.5, 10.5, 29.0], "elements": "Si O Si O Si O Si Si O O O Si O Si O O O Si O O O O Si O Si O O O O Si O O O O O O Si Si Si Si Si O O O O O Si O O O O O O O O O Si O O O Si Si O O O Si O Si O O Si Si O O Hf Hf O O Hf O Hf O O O O Hf Hf O Hf O Hf O O Hf O O O O O Hf O Hf O O O O Hf O O O O Hf O O Hf O O Hf Hf O O Hf O Hf Hf O Hf O O O Hf O O O Hf O O O O O O Hf Hf O O O Y Y Y O O Ti O O O Y O Y O O O Ti O Y O", "tags": "010100001111110111111101100110010010111010000111100000100001010011010010121221122121122112221112211121211111221211112211122212121221221222121222111111111111111111111", "positions_angstrom": [[3.743, 9.258, 7.203], [5.485, 3.303, 10.898], [0.996, 9.025, 6.361], [3.565, 1.576, 10.579], [5.669, 6.847, 7.369], [3.729, 0.395, 7.416], [1.188, 6.043, 6.042], [9.689, 3.949, 5.81], [9.056, 0.069, 10.367], [1.614, 7.904, 12.85], [9.639, 3.997, 12.686], [8.751, 1.255, 9.3], [1.238, 7.681, 10.045], [1.634, 4.4, 10.672], [6.398, 7.084, 8.794], [6.935, 6.993, 13.655], [5.072, 2.501, 13.433], [6.456, 6.096, 12.376], [0.362, 4.467, 9.714], [7.444, 9.358, 12.164], [6.483, 4.593, 12.935], [1.482, 3.088, 11.568], [3.985, 4.706, 6.163], [9.857, 8.164, 11.833], [1.121, 1.98, 12.689], [5.349, 4.508, 5.237], [6.988, 3.467, 7.071], [8.928, 2.585, 10.279], [4.055, 9.654, 11.623], [10.188, 5.199, 8.476], [9.614, 4.097, 7.438], [2.138, 0.747, 12.613], [8.946, 6.193, 8.76], [3.477, 3.138, 6.402], [1.451, 5.786, 11.569], [4.702, 2.614, 8.483], [6.109, 3.131, 12.382], [0.152, 4.188, 14.019], [4.2, 2.914, 9.989], [4.295, 1.884, 7.099], [9.035, 2.628, 11.918], [2.595, 9.152, 6.053], [4.532, 5.652, 7.413], [8.241, 4.316, 5.105], [0.747, 9.041, 7.972], [3.114, 4.174, 10.024], [0.823, 7.414, 11.55], [8.267, 8.361, 9.8], [9.476, 3.537, 17.861], [8.18, 1.117, 6.067], [0.695, 7.567, 5.694], [9.844, 1.242, 8.076], [0.072, 10.287, 5.873], [0.232, 5.026, 5.224], [1.827, 10.206, 10.211], [2.716, 5.594, 5.638], [6.854, 4.629, 5.92], [5.634, 1.477, 6.286], [7.288, 1.22, 8.478], [7.523, 2.322, 12.423], [9.772, 1.103, 6.425], [8.619, 9.18, 11.127], [5.046, 8.304, 6.866], [3.22, 8.6, 8.596], [7.42, 6.175, 11.053], [7.751, 6.874, 9.618], [6.85, 6.189, 6.429], [1.765, 8.946, 9.213], [0.929, 5.877, 7.653], [10.278, 2.436, 5.626], [2.973, 0.238, 11.27], [7.044, 1.832, 6.981], [7.138, 10.358, 17.773], [3.293, 3.258, 21.667], [3.149, 3.183, 19.523], [2.044, 6.75, 23.254], [6.147, 5.005, 23.677], [9.582, 1.502, 16.274], [3.088, 10.264, 19.51], [0.898, 5.001, 23.68], [2.045, 3.253, 23.253], [4.488, 1.451, 19.928], [8.542, 3.252, 21.668], [9.666, 9.997, 17.884], [7.106, 4.954, 19.611], [9.956, 8.5, 22.149], [7.294, 3.253, 23.254], [1.893, 6.579, 18.16], [8.366, 3.259, 19.588], [0.9, 8.501, 23.674], [4.707, 8.505, 22.149], [5.822, 10.254, 21.864], [1.728, 3.585, 18.169], [5.907, 4.963, 18.049], [7.228, 1.465, 15.467], [0.9, 1.503, 23.676], [8.541, 6.756, 21.667], [9.703, 1.533, 19.896], [9.752, 4.102, 15.344], [7.316, 6.84, 15.686], [3.341, 5.006, 23.626], [5.916, 8.424, 18.255], [0.57, 6.749, 21.864], [4.064, 5.019, 20.034], [4.549, 8.464, 19.979], [7.294, 8.533, 19.707], [8.419, 10.249, 19.566], [4.566, 10.048, 18.018], [0.572, 3.253, 21.863], [3.291, 10.252, 21.666], [9.862, 6.903, 18.046], [9.957, 5.001, 22.15], [8.772, 9.283, 15.192], [4.664, 3.348, 18.211], [8.556, 6.747, 19.527], [9.644, 4.995, 20.048], [8.592, 1.506, 23.625], [2.043, 10.251, 23.251], [0.718, 8.447, 18.165], [9.792, 8.533, 20.016], [6.813, 4.882, 16.128], [9.957, 1.503, 22.15], [6.149, 1.503, 23.679], [7.293, 6.754, 23.252], [5.69, 1.453, 18.283], [3.342, 8.503, 23.624], [3.284, 6.856, 19.545], [3.341, 1.505, 23.619], [4.709, 6.682, 18.066], [8.588, 5.004, 23.622], [4.707, 5.004, 22.15], [7.17, 1.442, 19.774], [8.592, 8.504, 23.626], [8.541, 10.254, 21.668], [8.267, 3.115, 16.229], [5.821, 3.253, 21.865], [3.292, 6.753, 21.667], [6.15, 8.506, 23.676], [1.907, 10.258, 17.807], [0.568, 10.252, 21.864], [7.064, 2.996, 17.857], [4.709, 1.503, 22.148], [7.295, 10.253, 23.255], [5.82, 6.755, 21.862], [9.211, 6.62, 15.504], [2.02, 1.476, 19.75], [0.564, 1.603, 18.106], [10.466, 7.988, 14.543], [3.594, 9.214, 15.979], [4.943, 6.618, 12.111], [7.258, 6.787, 17.834], [8.499, 10.523, 16.373], [1.075, 5.502, 14.246], [5.956, 8.347, 16.21], [3.905, 7.744, 14.483], [0.421, 5.181, 17.265], [2.009, 8.553, 19.739], [3.057, 6.309, 13.338], [10.084, 1.492, 12.448], [4.634, 1.612, 16.396], [1.31, 8.366, 16.13], [5.447, 1.392, 14.89], [1.146, 2.857, 14.057], [5.463, 8.811, 12.982], [4.807, 10.29, 14.454]]}, "run_times": ["melt and quench of 2 cells with the learned potential PET-MAD, 64 runs (165 atoms): 2,120 to 9,281 s each on 4 vCPUs (AMD EPYC, Intel Xeon).", "r²SCAN relaxation, 128 runs (165 atoms): 113 to 1,138 s each on 16 vCPUs (AMD EPYC, Intel Xeon).", "HSE06 single point, 4 runs (165 atoms): 720 to 931 s each on 16 vCPUs (Intel Xeon)."]}